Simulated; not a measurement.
{"property": "migration barrier of a dopant or an impurity", "host": "MoS2", "host_structure": "bulk 2H", "guest": "C", "defect": "interstitial C", "charge": 0, "unpaired_electrons": 0, "choice_of_charge": "A rough first look in r²SCAN tried the charges +4, +2, 0 and −2, and set aside +4 and +2, for which it had no lowest form that held its carriers. This one was taken as the lowest of the rest over part of the gap. It needn't be the stable one at a given Fermi level.", "definition": "The highest point of the lowest path that was found on which the guest can travel without end in at least one direction, counted from the defect's lowest form (a form is a relaxed local minimum), at a fixed charge and spin. As for diffusion in equilibrium, the path needn't pass through that form, though a guest that starts there has to get out of it first. The guest may take a host atom's site while that atom stays beside it (within 3.3 Å for the lowest form, unless the path has a lower one, and about 4.7 Å on the way, or 0.3 Å more in the larger cell). It leaves out the energy to form the defect, and any trapping at others.", "method": "Plane-wave PAW DFT in our DFT code, on the host's measured lattice (Physical Review B 65, 092105, 2002), with the supercell fixed and all atoms free, but for one far atom in each layer, whose two coordinates along the layer were fixed to keep the layers in register. Forms were relaxed from many starts and joined by climbing-image elastic bands, in r²SCAN at 420 eV, in 72 sites with one mean-value k-point. The search then went on from its low forms and hops in 192 sites with one mean-value k-point. In all it took 235 relaxations and 224 bands in r²SCAN. r²SCAN's barrier is from single points on the deciding structures, at 520 eV with 2×2×2 k-points. HSE06's adds to each of those the change from r²SCAN to HSE06 in the 72-site cell, where both relaxed the forms and the bands. HSE06 had no search of its own. The barrier has no spin polarisation. Single points at 420 eV, with the searches' k-points, then tested the lowest form and the highest saddle against r²SCAN's triplet and, if that lay under 2.5 eV above, against a start with opposite spins. Warnings about magnetism can come from those. There is no zero-point, thermal, spin–orbit or added dispersion term.", "known_errors": "Against measured barriers of interstitials, r²SCAN missed 13 in covalent semiconductors, mostly silicon, by 0.11 eV on average (at worst 0.75 too low); 5 of H, Li and He in TiO₂, SnO₂ and In₂O₃ by 0.42 eV on average (at worst 1.15 too low); and 10 loosely measured ones, most in nitrides, by 0.43 eV on average (at worst 1.15 too low). HSE06 did about as well. None was of a halogen or in HfO₂, ZrO₂ or Al₂O₃, and a measured barrier can include trapping or be along a harder direction. The search can miss a lower form or path. A second one, with other random starts and twice the effort, moved 3 of 97 barriers by over 0.1 eV. VASP, on the same structures, came within 0.02 eV of 18 r²SCAN barriers of closed-shell defects in hosts with a gap, on average, and 0.11 at worst.", "migration_barrier_eV": {"r2SCAN": 2.16, "HSE06": 2.1}, "r2SCAN_barrier_is_for_travel": "within the (0 0 1) plane", "directions": {"about": "These are r²SCAN's as relaxed, and those by extent count from form A. Directions and planes are in the conventional cell, and stand for their equivalents, which together may span more dimensions than one path does. All but the lowest had a lighter search, and so are upper bounds.", "r2SCAN_barriers_by_extent_of_travel_eV": {"within the (0 0 1) plane": 2.2, "in all three dimensions": 2.71}}, "path": {"about": "Structures and energies here are r²SCAN's as relaxed, before the final single points, and energies count from form A. A letter stands for all of a form's copies by symmetry, and a hop may be taken either way. Up to five of the lowest forms are listed, with those on the path. Other atoms than those named may lie well off their sites.", "forms": {"A": {"r2SCAN_energy_eV": 0.0, "is": "C 0.6 Å from a site of S, with a displaced S atom 1.6 Å from it. Nearest to the guest are 1 S at 1.63 Å and 2 Mo at 2.07 Å."}, "B": {"r2SCAN_energy_eV": 1.26, "is": "C between the sites. Nearest to the guest are 3 Mo at 2.01 to 2.02 Å and 6 S at 2.43 to 2.44 Å."}, "C": {"r2SCAN_energy_eV": 2.0, "is": "C between the sites. Nearest to the guest are 1 S at 1.62 Å."}, "D": {"r2SCAN_energy_eV": 2.06, "is": "C between the sites. Nearest to the guest are 2 S at 1.75 to 1.85 Å and 2 Mo at 2.04 to 2.10 Å."}, "E": {"r2SCAN_energy_eV": 2.11, "is": "C between the sites. Nearest to the guest are 2 S at 1.71 to 1.78 Å and 1 Mo at 2.02 Å."}}, "hops": [{"hop": 1, "between": ["A", "D"], "largest_moves": "C by 1.1 Å", "r2SCAN_energies_along_it_eV": [0.0, 0.0, 0.42, 1.36, 1.91, 2.05, 2.13, 2.04]}, {"hop": 2, "between": ["D", "D"], "largest_moves": "C by 0.7 Å, S by 0.6 Å and S by 0.6 Å", "r2SCAN_energies_along_it_eV": [2.06, 2.11, 2.2, 2.1, 2.06], "is_the_highest": true}, {"hop": 3, "between": ["A", "A"], "largest_moves": "S by 1.0 Å and C by 0.5 Å", "r2SCAN_energies_along_it_eV": [0.02, 0.1, 0.37, 0.08, 0.01]}], "a_sequence_of_hops_that_repeats": [1, 2, 1, 3], "at_the_highest_saddle": "Nearest to the guest are 2 S at 1.77 Å and 1 Mo at 2.03 Å."}, "other_spins_with_energies_over_this_lowest_form": [{"unpaired_electrons": 2, "lowest_form_eV": {"r2SCAN_in_the_smaller_cell": 0.14}, "top_of_its_path_eV": {"r2SCAN_in_the_smaller_cell": 2.21}}], "r2SCAN_as_relaxed_by_sites_in_the_supercell_eV": {"72": 2.21, "192": 2.2, "72, for the larger cell's form and saddle": 2.22}, "structures": {"about": "The cells are the host's measured ones. The atoms are those within 4.5 Å of the guest, in Å from it, as r²SCAN relaxed them. The saddle needn't lie beside the lowest form.", "space_group": "P6_3/mmc (194)", "conventional_cell_ang": [[3.169, 0.0, 0.0], [-1.585, 2.744, 0.0], [0.0, 0.0, 12.324]], "supercell_ang": [[12.676, 0.0, 0.0], [-6.338, 10.978, 0.0], [0.0, 0.0, 24.648]], "lowest_form": ["C 0.00 0.00 0.00", "S 0.00 0.81 -1.42", "Mo -1.58 -0.71 1.14", "Mo 1.58 -0.70 1.14", "Mo 0.00 2.01 0.93", "S 0.00 0.27 2.67", "S -1.56 -2.48 -0.49", "S 1.57 -2.48 -0.48", "S -3.11 0.21 -0.50", "S 3.11 0.21 -0.50", "S -1.63 3.02 -0.55", "S 1.64 3.02 -0.55", "Mo 0.00 -3.43 1.06", "Mo -3.18 2.07 1.01", "Mo 3.18 2.07 1.01", "S -1.59 -2.56 2.64", "S 1.60 -2.56 2.64", "S 1.58 -0.63 -3.69", "S -1.58 -0.63 -3.69", "S -3.20 0.27 2.61", "S 3.20 0.27 2.61", "S -1.56 2.97 2.52", "S 1.56 2.97 2.52", "S 0.00 2.18 -3.77"], "highest_saddle": ["C 0.00 0.00 0.00", "S 0.12 -1.58 -0.78", "S -1.31 0.90 -0.78", "Mo -1.58 -0.91 0.89", "Mo 1.97 -0.50 0.95", "Mo 0.55 1.96 0.95", "S 2.16 1.25 -0.69", "S 0.29 -1.56 2.41", "S -1.20 1.03 2.41", "S 2.07 1.20 2.57", "Mo 0.35 -3.41 0.93", "Mo -2.78 2.01 0.93", "S -3.08 -1.78 -0.67", "S 3.47 -1.57 -0.60", "S 0.37 3.80 -0.60", "S -1.28 -0.74 -3.70", "S 1.89 -0.73 -3.69", "S 0.31 2.01 -3.69", "Mo 3.61 2.09 0.97", "S -2.98 -1.72 2.60"]}, "warnings_in_any_run_including_those_set_aside": {"cutoff_below_recommended": "The cutoff of 420 eV is below the recommended 500 eV.", "lost_moment": "An atom or the cell lost its initial magnetic moment.", "neb_end_point": "The first end point has a residual force of 0.0504 eV/Å, so the barrier from this end point is underestimated.", "changed_orbitals": "An atom's p, d or f electrons moved to other orbitals or atoms between two SCF runs.", "neb_electronic_states": "The barrier may be based on energies from two different electronic states.", "barrier_in_doubt": "The path is highest at an end point, so it has no barrier, to the accuracy of force_tolerance.", "changed_spin": "The magnetic moment of an atom or the cell changed by 0.3 Bohr magnetons between two SCF runs.", "gap_may_close": "The band gap may be spurious or overestimated because this calculation uses exact exchange with too few k-points."}, "run_times": ["a first look at one charge, with several r²SCAN relaxations side by side, in our DFT code (73 atoms): 263 s on 16 vCPUs (AMD EPYC).", "a stretch of the search, which is many r²SCAN relaxations and elastic bands, in our DFT code, 12 runs (73 to 193 atoms): 383 to 7,003 s each on 16 vCPUs (AMD EPYC).", "r²SCAN single point, in our DFT code, 6 runs (73 atoms): 13 to 35 s each on 16 vCPUs (AMD EPYC).", "r²SCAN single point, at the higher cutoff and on the finer mesh, in our DFT code, 8 runs (193 atoms): 209 to 667 s each on 16 vCPUs (AMD EPYC).", "relaxations in r²SCAN and then in HSE06, in our DFT code, 2 runs (73 atoms): 79 to 204 s each on 16 vCPUs (AMD EPYC).", "elastic bands in r²SCAN and then in HSE06, with their ends' relaxations, in our DFT code, 6 runs (73 atoms): 580 to 2,036 s each on 16 vCPUs (AMD EPYC).", "HSE06 single point, in our DFT code, 2 runs (73 atoms): 69 to 151 s each on 16 vCPUs (AMD EPYC).", "r²SCAN single points that test a closed shell against spin-polarised states, in our DFT code (193 atoms): 545 s on 16 vCPUs (AMD EPYC).", "r²SCAN and HSE06 single points that test a closed shell against spin-polarised states, in our DFT code, 2 runs (73 atoms): 385 to 524 s each on 16 vCPUs (AMD EPYC).", "a stretch of the search, which is many r²SCAN relaxations and elastic bands, in our DFT code, 3 runs (193 atoms): 3,193 to 6,977 s each on 32 vCPUs (AMD EPYC, Intel Xeon)."]}